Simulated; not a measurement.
{"formula": "CuHg2InSe4", "space_group": "Cm", "property": "surface energy and work function", "of": {"face": "(2 0 -1)", "terminations": ["half a plane of Hg, with Cu at 0.36 Å beneath it as cut", "half a plane of Hg, with Se at 1.69 Å beneath it as cut"]}, "method": {"name": "r²SCAN+rVV10 on a slab", "program": "dft", "known_error": "In our r²SCAN tests, work functions were 0.2 eV too low on average and up to 0.7 (37 faces of 16 crystals), and five elements' mean surface energies within 21% of measurement; compounds' are untested."}, "notes": ["The surface stress is rough: in our test on one face of a metal, it went from 0.8 to 1.9 N/m with the mesh and the thickness.", "The cut leaves half of one plane on each side, and a face that ends in a whole plane can have very different values.", "The cut breaks 6.1 Hg–Se (2.59 to 2.70 Å) and 3.0 Cu–Se (2.47 Å) bonds per nm², for the two new faces together.", "The slab's two sides differ, so its energy and stress are their means, and any pair of numbers is in the order of the terminations.", "The slab is bare and stoichiometric. A learned potential (PET-OMat) chose its cut and starting positions, from which r²SCAN+rVV10 relaxed it, with its middle held. A reconstruction may have been missed, and no other thickness was tried.", "The values leave out spin–orbit coupling.", "The remaining notes are on the crystal's structure and ground state.", "r²SCAN+rVV10 puts Cu's and Ag's filled d levels too high, so such a compound's gap is typically 0.6 to 1.1 eV too narrow, and can close."], "caution": "Some of these results are doubtful; see the notes after them.", "structure": {"cell": {"a": 15.661, "b": 4.196, "c": 7.25, "beta": 117.41}, "sites": [["Cu", "2a", 0, 0, 0], ["Hg", "2a", 0.2389, 0, 0.8703], ["Hg", "2a", 0.7381, 0, 0.4204], ["In", "2a", 0.4905, 0, 0.4642], ["Se", "2a", 0.0486, 0, 0.72], ["Se", "2a", 0.3045, 0, 0.2897], ["Se", "2a", 0.5506, 0, 0.184], ["Se", "2a", 0.8269, 0, 0.8231]], "relaxed_in": "r²SCAN+rVV10", "starting_structure": "a calculated one, made by putting other elements into a structure from the Materials Project or the Crystallography Open Database and relaxing it with the learned potential PET-OMat", "slab": {"atoms": 32, "thickness_A": 12.8, "surface_cell": {"a": 8.12, "b": 8.39, "gamma": 105.0}}}, "values": {"mean_surface_energy_J_per_m2": 0.33, "work_function_eV": null, "mean_tensile_surface_stress_averaged_over_directions_N_per_m": 0.3, "outer_atoms_move_out_from_slab_middle_A": [{"Hg": -0.81}, {"Hg": -1.41}]}, "ground_state": {"method": "r²SCAN+rVV10", "program": "dft", "energy_above_hull_meV_per_atom": 32, "magnetic_order": "none"}, "notes_on_the_results": {"notes": ["The crystal has next to no gap, but the slab has one of 0.42 eV, and its Fermi level is taken at the middle of that. So its levels are unreliable, and aren't given as values.", "Relaxing moves Hg atoms by up to 1.4 Å, so the values are of a face that has rearranged, and may no longer end as it was cut.", "The atoms of so soft a crystal can stay where the learned potential left them, with forces under the limit, so the outer atoms' moves are unsure."]}, "run_times": {"this_property": ["The learned potential PET-OMat, first guess at the structure, which DFT may not use (8 atoms): 9 s on 4 vCPUs (AMD EPYC).", "The learned potential PET-OMat, screening and relaxations of candidate slabs, 3 runs (at most 112 atoms): from 47 s (1 face) to 4.6 min (14 faces) on 16 vCPUs (AMD EPYC), summing to 6.6 min.", "r²SCAN+rVV10 relaxation in a fixed cell (32 atoms, 25 k-points, cell with vacuum, 7 steps): 2.7 min on 16 vCPUs (AMD EPYC).", "r²SCAN+rVV10 single point, 2 runs: 93 s (16 atoms, 539 k-points) and 1.9 min (32 atoms, 49 k-points, cell with vacuum) on 16 vCPUs (AMD EPYC).", "r²SCAN+rVV10 single point with band energies (32 atoms, 49 k-points, bands at 20 k-points, cell with vacuum): 2.2 min on 16 vCPUs (AMD EPYC).", "r²SCAN+rVV10 relaxation in a fixed cell, 4 runs (cell with vacuum): from 48 s (16 atoms, 45 k-points, 6 steps) to 3.0 min (32 atoms, 25 k-points, 13 steps) on 16 vCPUs (AMD EPYC), summing to 8.1 min.", "r²SCAN+rVV10 single point, 6 runs: from 41 s (16 atoms, 91 k-points, cell with vacuum) to 2.1 min (16 atoms, 560 k-points) on 16 vCPUs (AMD EPYC), summing to 9.2 min.", "r²SCAN+rVV10 single point (16 atoms, 539 k-points): 8 s on one H100 GPU.", "r²SCAN+rVV10 single point with band energies, 2 runs (cell with vacuum): 56 s (16 atoms, 91 k-points, bands at 32 k-points) and 3.1 min (32 atoms, 49 k-points, bands at 20 k-points) on 16 vCPUs (AMD EPYC).", "Together these used 9.7 vCPU-hours and 8 s of an H100.", "These runs were for 5 cuts of its faces together."]}}